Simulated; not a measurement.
{"formula": "LaPd5Al2", "space_group": "Immm", "property": "optical response and colour of a metal", "method": {"name": "r²SCAN", "program": "dft", "known_error": "In our tests on 21 metals, its reflectance near 633 nm missed the measured one by 4 percentage points in the median, but by 19 to 28 in copper, TiN and AuAl₂, and in an earlier test by 38 in VN."}, "notes": ["The spectrum is that of independent particles, without local fields or spin–orbit coupling. The free electrons' damping isn't calculated, but taken as 0.1 eV. The transitions between bands are smeared by 0.1 eV, and their lifetimes, which would smooth peaks and dips, are left out.", "A reflectance is a flat surface's at normal incidence, and the colour is that of its mirror reflection in daylight. They and ε are means over polarisations. The film is free-standing and has that mean ε, and the sunlight is AM1.5G. The sphere is far smaller than the wavelength, and a value for a range is a mean over photon energy.", "r²SCAN misplaces the f levels of La, so the transitions from or to them are unreliable.", "The lowest plasmon is taken as the first energy at which ε₁ rises through zero with an ε₂ under 2, or under 5 if that zero is sharp. The strongest peak of energy loss can lie far higher. Over 8 eV ε₁ often grazes zero, so the plasmon can be many eV wide, and another zero could have counted. Its energy hasn't been tested against measurement."], "values": {"unscreened_plasma_energy_of_free_electrons_eV": 4.34, "least_unscreened_plasma_energy_over_polarisations_eV": 3.61, "polarisation_of_plasmon_and_onset": "along b", "lowest_plasmon_eV": 22.56, "interband_onset_eV": null, "reflectance_percent": {"450 nm": 59, "550 nm": 57, "633 nm": 56, "650 nm": 57}, "permittivity_at_633_nm": {"ε1": -1.7, "ε2": 21}, "interband_ε2": {"0.5 eV": 45, "0.75 eV": 37, "1 eV": 32, "1.25 eV": 28, "1.5 eV": 23, "2 eV": 21, "3 eV": 11, "5 eV": 5.2}, "plasmonic_quality_−ε1/ε2_at_633_nm": 0.08, "colour_CIELAB": {"L*": 80, "a*": -1, "b*": -1, "C*": 2}, "sunlight_absorbed_by_an_opaque_piece_percent": 40, "daylight_through_a_10_nm_film_percent": 21, "width_of_hyperbolic_range_eV": 0.0, "absorption_of_a_small_sphere_in_water_um2_per_um3": {"400 to 700 nm": 16, "700 to 1350 nm": 5.3}, "mean_interband_ε2_from_800_to_2500_nm": 32}, "structure": {"cell": {"a": 3.962, "b": 6.97, "c": 10.205}, "sites": [["La", "2a", 0, 0, 0], ["Pd", "2d", 0.5, 0, 0.5], ["Pd", "8l", 0, 0.1981, 0.3546], ["Al", "4j", 0.5, 0, 0.2648]], "relaxed_in": "r²SCAN", "starting_structure": "a calculated one from the Alexandria database"}, "ground_state": {"method": "r²SCAN", "program": "dft", "energy_above_hull_meV_per_atom": 97, "magnetic_order": "none"}, "notes_on_the_results": {"notes": ["The free electrons' plasma energy is 4.34 eV (4.0 along a, 5.2 along b and 3.6 along c). The plasmon is given for light polarised along b, where the crystal conducts best. That polarisation's ε₁ first rises through zero at 9.05 eV, but with an ε₂ of 2.4 that is too damped to count as a plasmon. With such a loss a zero counts only if its width is under a fifth of its energy, and this one's width is 3.51 eV. The lowest zero that is sharp, or has little loss, is the plasmon at 22.56 eV.", "For light polarised along b, the ε₂ of the transitions between bands is already over 1 at 0.3 eV, the lowest energy that is looked at, so no onset is given. A clear window, in which it stays under 1 just above the plasmon, is looked for only where the plasmon lies under 5 eV.", "At 633 nm, by axis, ε is 0.15 + 25i along a, −3.2 + 18i along b and −1.9 + 21i along c.", "The absorption of a small sphere of it in water has no strong, clear peak between 0.5 and 5 eV, but rises to 90 μm² per μm³ by 5 eV. The sphere's plasmon needs ε₁ near −3.5 and a small ε₂.", "From 1.39 eV to 1.98 eV, ε₁ is negative for one polarisation and positive for another, and that is the widest of several such stretches. But to count as hyperbolic it has to be larger in size than ε₂ in both, and no such range is 0.05 eV wide. Within that stretch it comes nearest at 1.60 eV, where ε is 4.6 + 25i along a, −6.9 + 21i along b and −1.4 + 24i along c.", "The remaining notes are on the crystal's structure and ground state.", "The crystal lies 97 meV per atom above another structure of this formula, one built by analogy with a form of CePd₅Al₂, in space group I4/mmm."]}, "run_times": {"this_property": ["r²SCAN single point with independent-particle optics (8 atoms, 540 k-points, 270-point k-mesh for the optics, 134 bands, k·p interpolation between the k-points): 3.1 min on 4 vCPUs (Intel Xeon)."]}}